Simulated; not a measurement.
{"formula": "GaAs", "space_group": "F-43m", "property": "point defect", "of": {"defect": "Y on Ga's site"}, "method": {"name": "DD-RSH-CAM supercell at one k-point, with the atoms relaxed from where r²SCAN left them after a search in PBEsol, and corrected for its size", "program": "VASP 6.6.1, with our DFT code for the band gap and the permittivities, and pydefect 0.10.1 for the correction", "known_error": "This sort of defect wasn't checked systematically, but donors' levels deeper than 0.1 eV were 0.4 eV from measured ones on average, and anion vacancies' 0.2 eV; those tests had no relaxation in the hybrid. This method failed a later check on impurities of many sorts, though it would have passed without the cases in Ge. It missed 6 of 24 measured levels, and we allowed at most a fifth. With each missed one put at a band edge, it was off by 19% of the gap on average, and a guess of mid-gap by 28%. That leaves out 82 more, which it hadn't settled or hadn't been run for. Of the 17 in hosts other than Ge it missed 3, and was off by 14%, against that guess's 25%."}, "notes": ["An electron that might trap itself beside it wasn't sought. Only the nearest neighbours are listed, so longer bonds may be left out."], "values": {"stable_charges": null, "transition_levels": null}, "structure": {"cell": {"a": 5.666}, "sites": [["Ga", "4a", 0, 0, 0], ["As", "4c", 0.25, 0.25, 0.25]], "relaxed_in": "r²SCAN", "starting_structure": "a measured one from the Crystallography Open Database"}, "ground_state": {"method": "r²SCAN", "program": "our DFT code", "energy_above_hull_meV_per_atom": 0, "magnetic_order": "none"}, "notes_on_the_results": {"notes": ["Charges from +2 to −4 were calculated, in a supercell of 54 atoms whose images lie 12.0 Å apart. There, at one mean-value k-point, away from Γ, VASP relaxed 26 defect structures with PBEsol, and then, with r²SCAN, the best at each charge that the defect held. A relaxation stops, often at its first step in the second functional, once it is predicted to gain under 4 meV more in the first or 8 meV in the second, and that gain is counted. One that runs out of steps may have up to 50 meV left. The size correction (after Kumagai and Oba) uses a static permittivity of 13.6.", "The defect's levels aren't settled, since the search for a trapped hole found only one that has at most a quarter of its orbital on any one atom, and whose depth this method can't give. What follows is what came out all the same, and none of it is settled.", "VASP then relaxed the perfect cell and seven of the defect's structures in DD-RSH-CAM, on the same lattice. The perfect cell's atoms hardly moved. The valence-band top is the perfect cell's highest level, moved by r²SCAN's step from its k-point to the true top, and the gap of 1.5 eV is DD-RSH-CAM's by our DFT code. DD-RSH-CAM's share of exact exchange falls from 100% at short range to 9% at long range, which is the inverse of the crystal's electronic permittivity, and is half way between at 0.4 Å.", "As the Fermi level rises through the gap, the defect's charge goes from +1 to 0. (+1/0) lies 0.01 eV above the valence-band top and 1.52 eV below the conduction-band bottom.", "Counting from the valence-band top, the study from r²SCAN's energies, in HSE06's gap of 1.4 eV, has no level in the gap.", "At a charge of 0, it has 4 As at 2.65 to 2.71 Å, where Ga had 4 As at 2.45 Å. At a charge of +1, with one unpaired electron and 68% of the atoms' spin on three As and one Y, it has 4 As at 2.69 to 2.76 Å, where Ga had 4 As at 2.45 Å, and lies 0.7 Å off the site.", "The defect's own relaxation in DD-RSH-CAM gained 0.02 eV at +2, 0.02 eV at +1, 0.17 eV at 0, 0.02 eV at −1, 0.01 eV at −2, 0.01 eV at −3 and 0.02 eV at −4. At a charge of +1 a carrier has a wide orbital, which in so small a cell gains up to 0.15 eV too much by exchange with itself, so it may be bound that much less.", "No functional gave this defect settled charges or levels, so there are none to compare.", "Across a series of dopants on Ga's site in this crystal, r²SCAN, HSE06 and DD-RSH-CAM mostly agree on the trend of the levels that all three give as values. Among 19 dopants, 142 pairs of those levels have the same charges and lie at least 5% of the gap apart in some functional, and all three put 128 of these pairs in the same order. That leaves out any level that one of them doesn't settle, on which they may agree less. On whether a dopant can turn positive, negative, both or neither anywhere in the gap, they agree for 26 of the 29 whose stable charges all three give.", "The remaining notes are on the crystal's structure and ground state.", "At its size, the gap in r²SCAN is typically 20 to 40% too narrow, by our tests, and can be under half the real one."]}, "run_times": {"this_property": ["Our DFT code, r²SCAN DFPT permittivity and Born charges with their ground state (2 atoms, 8×8×8 k-mesh, further k-points of its own for the field's response): 8 s on 4 vCPUs (Intel Xeon).", "Our DFT code, RPA@r²SCAN dielectric matrix at one q-point with its ground state (2 atoms, 2×2×2 k-mesh, 408 empty bands, 150 eV screening cutoff): 3 s on 4 vCPUs (Intel Xeon).", "Our DFT code, DD-RSH-CAM single point (2 atoms, 7×7×7 k-mesh): 7 s on 16 vCPUs (Intel Xeon).", "Our DFT code, DD-RSH-CAM's screened stand-in single point with band energies (2 atoms, 7×7×7 k-mesh, bands at 1 k-point): 9 s on 16 vCPUs (Intel Xeon).", "Our DFT code, r²SCAN single point (2 atoms, 6×6×6 k-mesh): 3 s on 4 vCPUs (AMD EPYC).", "Our DFT code, HSE06 single point with band energies (2 atoms, 7×7×7 k-mesh, bands at 1 k-point): 8 s on 16 vCPUs (AMD EPYC).", "Our DFT code, r²SCAN single point with band energies (2 atoms, 7×7×7 k-mesh, bands at 4 k-points): 4 s on 4 vCPUs (AMD EPYC).", "Our DFT code, r²SCAN DFPT Γ-point phonons, permittivity and Born charges with their ground state (2 atoms, 8×8×8 k-mesh, further k-points of its own for the field's response): 16 s on 4 vCPUs (Intel Xeon).", "pydefect, finite-size charge corrections, 35 runs: 1 to 3 s each on 4 vCPUs, summing to 73 s.", "Its runs, timed or not, include those on the perfect crystal, and the semilocal search for the defect's structures."]}}